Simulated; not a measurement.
{"formula": "La2ScInO6", "space_group": "P2_1/c", "property": "elastic stiffness", "method": {"name": "r²SCAN, from the stresses under strains of about 1% with the atoms relaxed, at 0 K", "program": "dft", "known_error": "In our tests of r²SCAN on semiconductors and insulators without moments, the bulk modulus was typically 6% from the measured one (167 crystals), and the shear modulus 4%, mostly too high (57)."}, "notes": ["The constants are the independent ones, in Voigt's notation, with x along a and y in the plane of a and b.", "The first three moduli are a polycrystal's, as Hill's means of Reuss's and Voigt's bounds, and they give the sound speeds and the Debye temperature. The hydrostatic bulk modulus is a single crystal's, in the limit of zero pressure. The minimum conductivity is Cahill's estimate of what vibrations alone would carry in the same solid fully disordered, at high temperature, and isn't the crystal's.", "An elastically stable crystal can still have unstable vibrations.", "The remaining notes are on the crystal's structure and ground state.", "The gap in r²SCAN is typically 20 to 30% too narrow, by our tests."], "values": {"bulk_modulus_GPa": 163, "shear_modulus_GPa": 73.9, "young_modulus_GPa": 193, "poisson_ratio": 0.3, "elastically_stable": true, "elastic_constants_GPa": {"C11": 269, "C12": 126, "C13": 116, "C22": 251, "C23": 112, "C33": 243, "C44": 88.4, "C55": 75.2, "C66": 71.6, "C15": -0.7, "C25": -3.3, "C35": 2.1, "C46": -0.1}, "density_g_per_cm3": 6.47, "hydrostatic_bulk_modulus_GPa": 163, "bulk_modulus_bounds_GPa": [163, 164], "shear_modulus_bounds_GPa": [73.5, 74.3], "universal_anisotropy_index": 0.06, "bulk_over_shear_modulus": 2.21, "young_moduli_along_x_y_z_GPa": [187, 175, 176], "linear_compressibilities_along_x_y_z_per_TPa": [1.74, 2.07, 2.32], "longitudinal_sound_speed_km_per_s": 6.36, "transverse_sound_speed_km_per_s": 3.38, "mean_sound_speed_km_per_s": 3.78, "debye_temperature_K": 470, "minimum_lattice_thermal_conductivity_W_per_m_K": 1.3}, "structure": {"cell": {"a": 5.706, "b": 5.872, "c": 9.969, "beta": 124.92}, "sites": [["La", "4e", 0.2638, 0.0488, 0.7507], ["Sc", "2a", 0, 0, 0], ["In", "2d", 0.5, 0, 0.5], ["O", "4e", 0.1403, 0.0385, 0.2457], ["O", "4e", 0.2536, 0.7056, 0.0574], ["O", "4e", 0.3504, 0.1971, 0.0545]], "relaxed_in": "r²SCAN", "starting_structure": "a calculated one from the Alexandria database"}, "ground_state": {"method": "r²SCAN", "program": "dft", "energy_above_hull_meV_per_atom": 0, "magnetic_order": "none"}, "run_times": {"this_property": ["r²SCAN relaxation in a fixed cell for the elastic constants, 8 runs (20 atoms, 72 k-points): from 16 s (4 steps) to 26 s (5 steps) on 16 vCPUs (AMD EPYC), summing to 2.6 min."]}}